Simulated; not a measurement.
{"conductor": "Al (fcc)", "boundary": "Σ5 (310)[001] symmetric tilt boundary", "disorientation_deg": 36.9, "guest": "Zn", "series": ["The resistance that guests add to the Σ5 (310)[001] symmetric tilt boundary of Al (fcc)", "The resistance that Zn adds to conductors' grain boundaries"], "method": "Landauer transmission at zero bias between two semi-infinite perfect crystals, from plane-wave PAW DFT in our DFT code, in r²SCAN, PBEsol and LAK (the meta-GGA of Lebeda, Aschebrock and Kümmel), all on one structure. The junction's potential comes from a slab of 80 atoms, with about 15 Å or more of each crystal, k-points that span 38 Å or more, a Gaussian smearing of 0.1 eV and no search for lower electronic states. Each crystal's potential comes from a bulk run of its own. The plane waves fade out smoothly around 360 eV in r²SCAN, 300 eV in PBEsol and 570 eV in LAK. The conductance per area, G, is averaged over the electrons' energies at 300 K, with the atoms at rest, and is summed over 1,181 inequivalent k-points in r²SCAN, which the program refined. With G₁ and G₂ the perfect crystals' ballistic conductances, the specific resistance is 1/G − (1/G₁ + 1/G₂)/2, a formula that takes the arriving electrons' directions to be randomised. 1 fΩ m² is 10⁻¹⁵ Ω m². Those sizes and methods are of the cell with 3.96 guests per nm². The clean boundary has the same cutoffs, in its own repeat.", "structure_found_by": "The clean boundary is flat, ordered and at 0 K. 11,416 trials on interatomic potentials, ranked by the learned potential PET-MAD, proposed its forms. r²SCAN relaxed the best in a periodic bicrystal, whose boundaries are about 14 Å apart, and this is the lowest that ended soundly, or the simplest that ties with it. It was then set between two perfect crystals at r²SCAN's lattice, which were held at the offset of that bicrystal's grains, and r²SCAN relaxed the 21 Å between them again, in a slab with about 7 Å or more of each. At 0.99 guests per nm², a learned potential proposed the guest's sites, r²SCAN relaxed 7 of them, and the lowest sound one was taken. Each denser cell starts from that site in a smaller repeat, with no new search, so it needn't be the lowest form at its coverage, and whether it would form wasn't calculated. Every cell was relaxed as a bicrystal with guests at one of its two boundaries, whose grains could part and slide, and then between perfect crystals as the clean one was. The guests are an ordered array, and not a random one. The dilute guest had no moment over 0.1 μB, so no cell has spin.", "tests": "On 15 ordered grain boundaries in 11 conductors, 25 Å of each crystal in the slab changed the resistance by at most 0.5%. Relaxing a region about 10 Å thicker around each of those boundaries changed its resistance by at most 2%. As a second code, SIESTA with TBtrans repeated 200 of our smaller ordered boundaries in PBEsol, on the same structures and by the same formula. Of those, 95 had a guest, and 183 were drawn at random. It gave no result on 2 more. Our DFT code's whole resistance differed from SIESTA's by a median 1.3%, and by at most 20%. In seven null tests, in which the guest was the host's own atom in a shaken supercell, the resistance came within 1.5% of the clean boundary's, and our margin for a real change is twice that. Without the refined run, what the guests add in the main method moved by a median 0.2% of the clean boundary's resistance, and by at most 3%, in 51 cells of 19 cases. A null test at copper's coherent twin was then 3.6% off, so without that run the margin is 7% at a boundary that reflects under a tenth.", "lab_check": "We found no usable measurement of what a known amount of an impurity adds to a boundary's resistance. On elemental metals' clean boundaries this method missed its lab check, as in earlier studies, since real polycrystals resisted up to several times as much.", "the_dilute_site": {"about": "In r²SCAN, PBEsol and RPBE, on r²SCAN's structures, scaled to each method's lattice, at a fixed length and at 0 K. A negative energy favours the boundary over the guest's lowest site in the bulk. In 20 tests, twice the area moved such an energy by about 0.04 eV on average (3 to 6% of the mean size), and by 0.2 eV at most. The lab check above isn't of these energies.", "sort": "in place of Al", "distance_from_the_boundary's_plane_A": 1.31, "segregation_energy_eV": {"r²SCAN": -0.19, "PBEsol": -0.15, "RPBE": -0.13}}, "by_coverage": [{"guests_per_nm2": 0.99, "guests'_spacing_along_their_rows_and_between_those_A": [10.2, 9.9], "doubts": ["Some of these results are doubtful; see the notes after them."], "results": {"r²SCAN": {"specific_resistance_fOhm_m2": 0.355, "conductance_per_fOhm_m2": 0.9513, "perfect_crystal's_ballistic_conductance_per_fOhm_m2": 1.44, "percent_of_channels_reflected": 33.8, "program's_estimate_of_the_k_sum's_error_in_the_conductance_percent": 0.7}, "PBEsol": {"specific_resistance_fOhm_m2": 0.327, "conductance_per_fOhm_m2": 1.014, "perfect_crystal's_ballistic_conductance_per_fOhm_m2": 1.52, "percent_of_channels_reflected": 33.1, "program's_estimate_of_the_k_sum's_error_in_the_conductance_percent": 0.7}, "LAK": {"specific_resistance_fOhm_m2": 0.359, "conductance_per_fOhm_m2": 0.9355, "perfect_crystal's_ballistic_conductance_per_fOhm_m2": 1.41, "percent_of_channels_reflected": 33.6, "program's_estimate_of_the_k_sum's_error_in_the_conductance_percent": 0.8}}, "clean_boundary's_specific_resistance_fOhm_m2": {"r²SCAN": 0.345, "PBEsol": 0.318, "LAK": 0.35}, "added_resistance_fOhm_m2": {"r²SCAN": 0.01, "PBEsol": 0.009, "LAK": 0.009}, "added_as_percent_of_the_clean": {"r²SCAN": 3, "PBEsol": 3, "LAK": 3}, "agreement": "The change is within our margin of 3% in every method.", "in_r²SCAN": {"guest's_neighbours_within_1.25_times_its_shortest_bonds_A": {"Al": [2.51, 2.68, 2.69, 2.69, 2.71, 2.77, 2.81, 2.81, 2.99, 2.99]}, "widening_over_the_clean_boundary_A": -0.02, "grains'_slide_from_the_start_A": 0.01, "largest_change_in_a_distance_under_3.5_A_from_the_start_A": 0.04, "guest's_Bader_charge_e": "left out, as the program doubted its basins"}, "notes_on_the_results": {"doubts": ["In r²SCAN and PBEsol and LAK this cell or the clean one lacks the second, refined self-consistent run, so their difference is less sure."]}}, {"guests_per_nm2": 3.96, "guests'_spacing_along_their_rows_and_between_those_A": [4.0, 6.3], "doubts": ["Some of these results are doubtful; see the notes after them."], "results": {"r²SCAN": {"specific_resistance_fOhm_m2": 0.379, "conductance_per_fOhm_m2": 0.9313, "perfect_crystal's_ballistic_conductance_per_fOhm_m2": 1.44, "percent_of_channels_reflected": 35.3, "program's_estimate_of_the_k_sum's_error_in_the_conductance_percent": 0.6}, "PBEsol": {"specific_resistance_fOhm_m2": 0.346, "conductance_per_fOhm_m2": 0.9953, "perfect_crystal's_ballistic_conductance_per_fOhm_m2": 1.52, "percent_of_channels_reflected": 34.4, "program's_estimate_of_the_k_sum's_error_in_the_conductance_percent": 0.6}, "LAK": {"specific_resistance_fOhm_m2": 0.383, "conductance_per_fOhm_m2": 0.9155, "perfect_crystal's_ballistic_conductance_per_fOhm_m2": 1.41, "percent_of_channels_reflected": 35.1, "program's_estimate_of_the_k_sum's_error_in_the_conductance_percent": 0.5}}, "clean_boundary's_specific_resistance_fOhm_m2": {"r²SCAN": 0.345, "PBEsol": 0.318, "LAK": 0.35}, "added_resistance_fOhm_m2": {"r²SCAN": 0.033, "PBEsol": 0.028, "LAK": 0.033}, "added_as_percent_of_the_clean": {"r²SCAN": 10, "PBEsol": 9, "LAK": 9}, "agreement": "All 3 methods with a value have it raise the resistance, by 9% to 10%.", "in_r²SCAN": {"guest's_neighbours_within_1.25_times_its_shortest_bonds_A": {"Al": [2.5, 2.66, 2.67, 2.67, 2.69, 2.72, 2.81, 2.81, 3.01, 3.01]}, "widening_over_the_clean_boundary_A": -0.09, "grains'_slide_from_the_start_A": 0.1, "largest_change_in_a_distance_under_3.5_A_from_the_start_A": 0.08, "guest's_Bader_charge_e": "left out, as the program doubted its basins"}, "notes_on_the_results": {"doubts": ["In r²SCAN and PBEsol and LAK this cell or the clean one lacks the second, refined self-consistent run, so their difference is less sure."]}}], "the_boundary": {"about": "In r²SCAN, for the clean boundary in the periodic bicrystal. A bond joins atoms within 3.41 Å. An atom is disturbed if its neighbours lie, as a root mean square, over a tenth of the shortest bond from their places in either grain.", "lattice_constants_A": [3.995, 3.995, 3.995], "energy_J_m2": 0.631, "excess_volume_A3_per_A2": 0.43, "repeat's_area_A2": 25.2, "the_boundary's_plane_is": "a mirror", "disturbed_atoms_per_nm2": 23.8, "net_bonds_missing_per_nm2": 11.9, "shortest_distances_A": {"bicrystal": {"Al–Al": 2.57}, "bulk": {"Al–Al": 2.82}}}, "structure_at_3.96_guests_per_nm2": {"guest's_place_among_the_atoms_between_counted_from_0": 14, "repeat_in_the_plane_A": [[3.9947, 0.0, 0.0], [0.0, 6.3161, 0.0]], "lower_crystal": {"fills_the_heights_below_A": 3.979, "vectors_A": [[-3.9947, 0.0, 0.0], [0.0, -6.3161, 0.0], [1.9973, -1.8948, 0.6316]], "atoms_A": [["Al", 3.001, 0.936, 6.821]]}, "atoms_between_A": [["Al", 3.0, 2.185, 4.297], ["Al", 1.003, 0.287, 4.929], ["Al", 3.0, 4.705, 5.546], ["Al", 1.003, 2.809, 6.18], ["Al", 3.0, 0.908, 6.802], ["Al", 1.003, 5.326, 7.435], ["Al", 3.0, 3.431, 8.059], ["Al", 1.003, 1.526, 8.7], ["Al", 3.0, 5.942, 9.323], ["Al", 1.003, 4.061, 9.979], ["Al", 3.0, 2.172, 10.553], ["Al", 1.003, 0.235, 11.251], ["Al", 3.0, 4.712, 11.912], ["Al", 1.003, 2.789, 12.442], ["Zn", 3.0, 0.866, 12.906], ["Al", 1.003, 5.306, 14.163], ["Al", 3.0, 3.251, 14.207], ["Al", 3.0, 0.748, 15.407], ["Al", 1.003, 2.696, 15.97], ["Al", 3.0, 4.601, 16.544], ["Al", 1.002, 0.143, 17.174], ["Al", 3.0, 2.065, 17.871], ["Al", 1.002, 3.957, 18.454], ["Al", 3.0, 5.847, 19.106], ["Al", 1.002, 1.429, 19.736], ["Al", 2.999, 3.328, 20.368], ["Al", 1.002, 5.224, 20.989], ["Al", 2.999, 0.804, 21.627], ["Al", 1.002, 2.705, 22.248], ["Al", 2.999, 4.602, 22.883], ["Al", 1.002, 0.184, 23.501], ["Al", 2.999, 2.082, 24.135]], "upper_crystal": {"fills_the_heights_above_A": 24.453, "vectors_A": [[3.9947, 0.0, 0.0], [0.0, 6.3161, 0.0], [-1.9973, 1.8948, 0.6316]], "atoms_A": [["Al", 2.999, 0.835, 21.611]]}}, "run_times": ["r²SCAN relaxation between two leads, in our DFT code (54 atoms): 7 s on one H200.", "r²SCAN relaxation of a bicrystal and its third vector, in our DFT code (176 atoms): 34 s on 32 vCPUs (AMD EPYC).", "r²SCAN relaxation of a bicrystal and its third vector, in our DFT code (176 atoms): 12 s on one H100.", "r²SCAN relaxation between two leads, in our DFT code, 2 runs (54 to 216 atoms): 17 to 71 s each on 32 vCPUs (AMD EPYC).", "r²SCAN transmission in our DFT code (320 atoms): 259 s on one H100.", "PBEsol transmission in our DFT code, 2 runs (80 to 320 atoms): 23 to 232 s each on one H100.", "LAK transmission in our DFT code, 2 runs (80 to 320 atoms): 41 to 515 s each on one H100.", "r²SCAN transmission in our DFT code, 2 runs (80 atoms): 177 to 1,372 s each on 32 vCPUs (AMD EPYC 9755, Intel Xeon).", "r²SCAN relaxation of a bicrystal and its third vector, in our DFT code, 2 runs (44 atoms): 39 to 84 s each on 16 vCPUs (Intel Xeon).", "PBEsol transmission in our DFT code (80 atoms): 412 s on 32 vCPUs (AMD EPYC).", "LAK transmission in our DFT code (80 atoms): 786 s on 32 vCPUs (AMD EPYC)."]}